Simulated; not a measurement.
{"series": "Selective deposition: a molecule's loss from a layer of FC₆H₄NH₂ [4-fluoroaniline] on each surface, by heat", "what_changes": "the surface", "about": "These values are gathered from the members' own records, and the series may have further members that aren't given here. A pair of members is compared in the methods that have both. The methods disagree on it if two put it in opposite orders, each by more than any stated margin, and it's otherwise too close to tell if one is within that margin. Signs are counted likewise. A percentage is null where the mean size is within the margin. Agreement between methods doesn't show that they're right.", "quantities": [{"quantity": "the energy of the fastest reaction's top, from the reactants, in eV", "methods_and_checks": ["Each member is the first loss from one small, full layer, of a molecule from its better-held half (or of the nearest pairs, for a disulfide). A molecule's going back as it came is left out of the losses by heat. Which sorts were searched depends on what lies near those molecules, such as a proton of the face's, so a difference between members may be their packings' doing. A lower path, or another reaction altogether, may exist. Plane-wave PAW DFT on slabs in the DFT code. Learned potentials proposed the structures, r²SCAN+rVV10 converged them, and any other method is a single point on those. Energies have no zero-point terms. The fastest of the searched reactions is taken for each member, by transition-state theory at 250 °C and 10 Pa, so its sort can change along the series. No rate can exceed the gas's collisions with a site. A star marks what is bound to the surface, and an amorphous face is one small patch, whose sites may not be typical. A product can fall back until its by-product leaves, or until a further step uses it up, which is assumed to take a second. An H atom that splits off an arriving molecule on a metal is assumed not to return. This method's transition states missed our check against measurements: r²SCAN+rVV10 put 18 of 19, mostly of small molecules on silicon and metals, lower against the gas than experiments do, and was off by 0.38 eV on average (76% of their mean size, or 3.7 decades in a rate at 250 °C), and rev-vdW-DF2 by 0.30 eV (59%). A second check judged r²SCAN+rVV10's mean errors by pass marks that we fixed beforehand. Its measurements are mostly of small molecules, and its desorptions mostly of weakly bound ones, near 200 K. The 55 free-energy barriers to desorption from metals were 22% off, mostly too high, which passes, but is no better than guessing one value for all (rev-vdW-DF2 was 30% off, mostly too low, and misses). Without Au and Ag r²SCAN+rVV10's error is 32%, which would miss. The 31 on bare oxides and graphite were 18% off, which passes (rev-vdW-DF2 was 29% off, and misses). The 20 prefactors of desorption were 1.5 decades off, mostly too high, which only just passes, but is no better than guessing one value for all. The 16 free-energy barriers to a first reaction on metals were 26% off, mostly too low, which misses (rev-vdW-DF2 was 26% off, mostly too low, and misses). The 14 free-energy barriers to a layer's decomposition on metals were 51% off, mostly too high, which misses, and is no better than guessing one value for all (rev-vdW-DF2 was 50% off, and misses). The worst was four times too high, in a perfect layer that left its fragments no free site, and 3 more layers gave no value. The 10 chances that a precursor reacts at a collision were 4.2 decades off, too high in 8, which misses, and is no better than guessing one value for all (rev-vdW-DF2 was 4.0 decades off, too high in 8, and misses). About half of those references are our estimates from the dose that saturates a face, whereas the calculation is for its best site. The 12 chances that H₂ or CH₄ reacts at a collision with a metal were 1.6 decades off, too high in 12, which passes (rev-vdW-DF2 was 1.0 decades off, too high in 10, and passes). The 43 full layers' densities were 27% off, which misses. On metals the outcome was right for 42 of 43 molecules that react on heating, and 18 of 27 that leave whole, which misses. Another 5 of its slowest cases hadn't ended. No rate was checked for a precursor of Mo, Ru or Hf, on a native oxide, or for any precursor on a layer. These are calculated steps on ideal slabs, and no forecast of whether or where a film grows, even where the methods agree. A rule that we built on such steps called 22 of 50 published cases of selective deposition rightly (44%), where always saying “no selectivity” gets 25."], "members": [{"member": "amorphous Al₂O₃ with 7.2 OH per nm²", "note": "C₆H₅FN* + H* → FC₆H₄NH₂. In r²SCAN+rVV10 its products lie 0.52 eV above that top, which can matter more to its rate. The layer is crowded, in that its weakest molecule gains 0.3 eV less than a lone one in r²SCAN+rVV10. Any one molecule's loss can relieve that, so a fast loss may only thin the layer.", "r²SCAN+rVV10": 0.81, "rev-vdW-DF2": 0.78, "optB88-vdW": 0.79, "HSE06-D3(BJ)": 0.88, "ωB97M-V": 0.84}, {"member": "amorphous HfO₂ with 6.7 OH per nm²", "note": "FC₆H₄NH₂* → FC₆H₄NH₂. Its saddle is very loose, or another motion's. In r²SCAN+rVV10 its products lie 0.84 eV above that top, which can matter more to its rate.", "r²SCAN+rVV10": 0.43, "rev-vdW-DF2": 0.35, "optB88-vdW": 0.37, "HSE06-D3(BJ)": 0.41, "ωB97M-V": 0.46}], "agreement": {"margin": 0.03, "all methods": {"on_each_member's_sign": {"agree": 2, "disagree": 0}, "on_each_pair's_order": {"agree": 1, "disagree": 0}}, "rev-vdW-DF2 against r²SCAN+rVV10": {"on_each_member's_sign": {"agree": 2, "disagree": 0}, "on_each_pair's_order": {"agree": 1, "disagree": 0}, "mean_difference": -0.055, "mean_absolute_difference_as_percent_of_the_mean_size": 8.9, "mean_absolute_difference_in_changes_between_members_as_percent_of_their_mean_size": 13.2}, "optB88-vdW against r²SCAN+rVV10": {"on_each_member's_sign": {"agree": 2, "disagree": 0}, "on_each_pair's_order": {"agree": 1, "disagree": 0}, "mean_difference": -0.04, "mean_absolute_difference_as_percent_of_the_mean_size": 6.5, "mean_absolute_difference_in_changes_between_members_as_percent_of_their_mean_size": 10.5}, "HSE06-D3(BJ) against r²SCAN+rVV10": {"on_each_member's_sign": {"agree": 2, "disagree": 0}, "on_each_pair's_order": {"agree": 1, "disagree": 0}, "mean_difference": 0.025, "mean_absolute_difference_as_percent_of_the_mean_size": 7.3, "mean_absolute_difference_in_changes_between_members_as_percent_of_their_mean_size": 23.7}, "ωB97M-V against r²SCAN+rVV10": {"on_each_member's_sign": {"agree": 2, "disagree": 0}, "on_each_pair's_order": {"agree": 1, "disagree": 0}, "mean_difference": 0.03, "mean_absolute_difference_as_percent_of_the_mean_size": 4.8, "mean_absolute_difference_in_changes_between_members_as_percent_of_their_mean_size": 0.0}}}, {"quantity": "the fastest reaction's effective free-energy barrier G at 250 °C, in eV, such that its rate for a site is (kT/h) exp(−G/kT)", "methods_and_checks": ["Each member is the first loss from one small, full layer, of a molecule from its better-held half (or of the nearest pairs, for a disulfide). A molecule's going back as it came is left out of the losses by heat. Which sorts were searched depends on what lies near those molecules, such as a proton of the face's, so a difference between members may be their packings' doing. A lower path, or another reaction altogether, may exist. Plane-wave PAW DFT on slabs in the DFT code. Learned potentials proposed the structures, r²SCAN+rVV10 converged them, and any other method is a single point on those. Energies have no zero-point terms. The fastest of the searched reactions is taken for each member, by transition-state theory at 250 °C and 10 Pa, so its sort can change along the series. No rate can exceed the gas's collisions with a site. A star marks what is bound to the surface, and an amorphous face is one small patch, whose sites may not be typical. A product can fall back until its by-product leaves, or until a further step uses it up, which is assumed to take a second. An H atom that splits off an arriving molecule on a metal is assumed not to return. This method's transition states missed our check against measurements: r²SCAN+rVV10 put 18 of 19, mostly of small molecules on silicon and metals, lower against the gas than experiments do, and was off by 0.38 eV on average (76% of their mean size, or 3.7 decades in a rate at 250 °C), and rev-vdW-DF2 by 0.30 eV (59%). A second check judged r²SCAN+rVV10's mean errors by pass marks that we fixed beforehand. Its measurements are mostly of small molecules, and its desorptions mostly of weakly bound ones, near 200 K. The 55 free-energy barriers to desorption from metals were 22% off, mostly too high, which passes, but is no better than guessing one value for all (rev-vdW-DF2 was 30% off, mostly too low, and misses). Without Au and Ag r²SCAN+rVV10's error is 32%, which would miss. The 31 on bare oxides and graphite were 18% off, which passes (rev-vdW-DF2 was 29% off, and misses). The 20 prefactors of desorption were 1.5 decades off, mostly too high, which only just passes, but is no better than guessing one value for all. The 16 free-energy barriers to a first reaction on metals were 26% off, mostly too low, which misses (rev-vdW-DF2 was 26% off, mostly too low, and misses). The 14 free-energy barriers to a layer's decomposition on metals were 51% off, mostly too high, which misses, and is no better than guessing one value for all (rev-vdW-DF2 was 50% off, and misses). The worst was four times too high, in a perfect layer that left its fragments no free site, and 3 more layers gave no value. The 10 chances that a precursor reacts at a collision were 4.2 decades off, too high in 8, which misses, and is no better than guessing one value for all (rev-vdW-DF2 was 4.0 decades off, too high in 8, and misses). About half of those references are our estimates from the dose that saturates a face, whereas the calculation is for its best site. The 12 chances that H₂ or CH₄ reacts at a collision with a metal were 1.6 decades off, too high in 12, which passes (rev-vdW-DF2 was 1.0 decades off, too high in 10, and passes). The 43 full layers' densities were 27% off, which misses. On metals the outcome was right for 42 of 43 molecules that react on heating, and 18 of 27 that leave whole, which misses. Another 5 of its slowest cases hadn't ended. No rate was checked for a precursor of Mo, Ru or Hf, on a native oxide, or for any precursor on a layer. These are calculated steps on ideal slabs, and no forecast of whether or where a film grows, even where the methods agree. A rule that we built on such steps called 22 of 50 published cases of selective deposition rightly (44%), where always saying “no selectivity” gets 25."], "members": [{"member": "amorphous Al₂O₃ with 7.2 OH per nm²", "note": "C₆H₅FN* + H* → FC₆H₄NH₂. In r²SCAN+rVV10 its products lie 0.52 eV above that top, which can matter more to its rate. In r²SCAN+rVV10 that rate is 10^5.7 s⁻¹. The layer is crowded, in that its weakest molecule gains 0.3 eV less than a lone one in r²SCAN+rVV10. Any one molecule's loss can relieve that, so a fast loss may only thin the layer.", "r²SCAN+rVV10": 0.76, "rev-vdW-DF2": 0.73, "optB88-vdW": 0.84, "HSE06-D3(BJ)": 0.83, "ωB97M-V": 0.81}, {"member": "amorphous HfO₂ with 6.7 OH per nm²", "note": "FC₆H₄NH₂* → FC₆H₄NH₂. Its saddle is very loose, or another motion's. In r²SCAN+rVV10 its products lie 0.84 eV above that top, which can matter more to its rate. In r²SCAN+rVV10 that rate is 10^6.5 s⁻¹.", "r²SCAN+rVV10": 0.68, "rev-vdW-DF2": 0.49, "optB88-vdW": 0.76, "HSE06-D3(BJ)": 0.79, "ωB97M-V": 0.78}], "agreement": {"margin": 0.05, "all methods": {"on_each_member's_sign": {"agree": 2, "disagree": 0}, "on_each_pair's_order": {"agree": 0, "disagree": 0, "too_close_to_tell": 1}}, "rev-vdW-DF2 against r²SCAN+rVV10": {"on_each_member's_sign": {"agree": 2, "disagree": 0}, "on_each_pair's_order": {"agree": 1, "disagree": 0}, "mean_difference": -0.11, "mean_absolute_difference_as_percent_of_the_mean_size": 15.3, "mean_absolute_difference_in_changes_between_members_as_percent_of_their_mean_size": 200.0}, "optB88-vdW against r²SCAN+rVV10": {"on_each_member's_sign": {"agree": 2, "disagree": 0}, "on_each_pair's_order": {"agree": 1, "disagree": 0}, "mean_difference": 0.08, "mean_absolute_difference_as_percent_of_the_mean_size": 11.1, "mean_absolute_difference_in_changes_between_members_as_percent_of_their_mean_size": 0.0}, "HSE06-D3(BJ) against r²SCAN+rVV10": {"on_each_member's_sign": {"agree": 2, "disagree": 0}, "on_each_pair's_order": {"agree": 0, "disagree": 0, "too_close_to_tell": 1}, "mean_difference": 0.09, "mean_absolute_difference_as_percent_of_the_mean_size": 12.5, "mean_absolute_difference_in_changes_between_members_as_percent_of_their_mean_size": 50.0}, "ωB97M-V against r²SCAN+rVV10": {"on_each_member's_sign": {"agree": 2, "disagree": 0}, "on_each_pair's_order": {"agree": 0, "disagree": 0, "too_close_to_tell": 1}, "mean_difference": 0.075, "mean_absolute_difference_as_percent_of_the_mean_size": 10.4, "mean_absolute_difference_in_changes_between_members_as_percent_of_their_mean_size": 62.5}}}]}